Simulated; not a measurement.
{"property": "hyperfine couplings of a paramagnetic defect, as ESR and ENDOR would see them", "host": "4H-SiC", "formula": "SiC", "defect": "Ti on a site of Si next to a vacancy of Si", "symbol": "Ti_Si–v_Si", "charge": -2, "spin_S": "1", "lies_on": "the hexagonal site of Si and the quasi-cubic site of Si", "method": "Every coupling is calculated by DFT, and not measured, in the plane-wave PAW program VASP 6.6.1 (a patched build), with the tensors as in Szász, Hornos, Marsman and Gali (Phys. Rev. B 88, 075202). Each is under its method's name: the screened hybrid HSE06; DD-PBE0, an unscreened hybrid with a share of 1/ε∞ = 0.151 of exact exchange (with ε∞ from r²SCAN in our DFT code); the meta-GGA r²SCAN; or the GGA PBEsol. With less exact exchange a trapped carrier tends to spread further. The cell has 160 sites, on r²SCAN's lattice from our DFT code, with the Γ point alone, a cutoff of 400 eV and the PAW files C, Si_GW and Ti_sv. The starting structure and the spin came from an earlier search over sites, shapes and spins, in r²SCAN and HSE06 in our DFT code. HSE06 relaxed it at that spin, aiming at forces under 0.05 eV/Å. Each method was then made self-consistent at that one structure and spin, from HSE06's orbitals. To show the one k-point's error, which is probably smaller in the hybrids, PBEsol was also run on a 2×2×2 Monkhorst–Pack mesh. The contact term includes VASP's perturbative term for the core's polarisation at C and Ti, which VASP finds with a GGA's potential in every method. It leaves out the frozen core's polarisation at Si. The calculation is scalar-relativistic, with no spin–orbit coupling, and so has no g shift and no orbital term. It has no vibrations either. Nuclear spins, moments and abundances are from EasySpin's table, after Stone (IAEA INDC(NDS)-0658 and 0650).", "lab_check": "For nuclei other than transition-metal guests' own, the method passed its check against 73 measured couplings of 45 centres: HSE06's median error in a coupling's size was 7%, with 65 within 30%. DD-PBE0's was 7%, r²SCAN's 10% and PBEsol's 19%. HSE06's median error in 16 measured quadrupole couplings' sizes was 8%, and 58 of 71 centres had the point group of their source's model. Signs weren't checked, and many of the measured values were read from abstracts or from others' tables. Another 8 measured centres have no finished calculation.", "known_error": "In tests in HSE06 on a few centres, the largest coupling of the atom with the most spin changed by up to 7% in a cell twice as large (5 centres, in SiC, AlN, Si₃N₄ and HfO₂), by up to 3% with a higher cutoff and finer grids (9 centres), and by under 1% when relaxed further (10). In the first two of those tests, weaker couplings changed by up to 11% and 6%. All of those were at the Γ point. For five more centres in smaller cells of InGaZnO₄, In₂O₃ and ZnO, three of them at a mean-value point, the higher cutoff and finer grids changed none by over 4%. In narrower gaps the spin reaches further, and the errors are larger: for Se⁺ in Si, in PBEsol, 512 sites on a mesh changed the nearest Si's coupling by about 20%, and a weaker one by over a factor of two. Each PAW file was tested on a few small radicals or free ions, against all-electron X2C in PySCF in the same functional, with the coupling's operator by our own code. Each isotope below has VASP's error in a for the worst test with s-like spin, and for the worst with pure p or d spin, whose a comes from polarisation alone, where there was such a test. Those errors are percentages of the all-electron HSE06 value, and a positive one lies on the side away from zero. With p or d spin, much of r²SCAN's and PBEsol's difference from HSE06 in a is this error in the core's treatment, so b and the atoms' spins compare the functionals more fairly. The field gradients weren't tested in that way. Quadrupole couplings of B, Zn, Ga, Ge and In may be somewhat off. Searching 61 defects again, with three times the random moves, found a lower state at 7 of their 183 stable charges (4%).", "definitions": "Couplings are for H = S·A·I, with the state's whole spin S, and include the sign of the isotope's magnetic moment. The isotropic part a is the contact term. The axial part b is half of the dipolar principal value of largest size, so an axial tensor has a + 2b along its axis and a − b across it. At g = 2, 28.0 MHz splits a line by 1 mT. Vzz is the electric field gradient's principal value of largest size, and η is |Vxx − Vyy|/|Vzz|. In the methods other than HSE06, b and Vzz are from the principal values whose axes lie nearest to HSE06's. An atom's spin is the net spin, in electrons, of all the space that is nearer to it than to any other atom, so a vacancy's is shared among its neighbours. The parts by angular momentum are those within its PAW sphere, which misses much of a diffuse orbital and can take in some of a neighbour's. Places are in Å from the defect's middle. They and the axes are in the Cartesian frame of the primitive cell below. A small v is a vacancy.", "structure_in_HSE06": {"in_words": "One Ti lies on a 4-fold site of Si, with 4 C at 1.85 to 2.10 Å. A 4-fold site of Si is empty, 2.94 Å from the Ti.", "atoms_as_element_x_y_z_spin": ["Ti 0.75 -0.44 1.19 -0.01", "C -0.83 0.47 0.87 0.01", "C -0.75 2.34 -1.88 0.54", "C 0.77 -2.39 0.66 0.00", "C 2.46 0.53 0.66 0.00", "C 0.93 -0.54 -1.85 0.53", "C -2.43 -0.53 -1.88 0.54", "C 0.79 -0.45 3.29 0.00"]}, "spin_on_all_atoms_by_element": {"HSE06": {"C": 1.93, "Si": 0.08, "Ti": -0.01}, "DD-PBE0": {"C": 1.9, "Si": 0.1, "Ti": 0.0}, "r²SCAN": {"C": 1.94, "Si": 0.07, "Ti": -0.01}, "PBEsol": {"C": 1.85, "Si": 0.15, "Ti": 0.0}, "PBEsol on the mesh": {"C": 1.84, "Si": 0.16, "Ti": 0.0}}, "isotopes": {"⁴⁷Ti": {"I": "5/2", "γ/2π_MHz/T": -2.404, "Q_barn": 0.302, "natural_abundance_percent": 7.44, "tests_on_radicals": {"with pure d spin": {"all_electron_a_in_HSE06_MHz": 54.8, "VASP's_error_percent": {"HSE06": 21, "r²SCAN": -7}}, "with s-like spin": {"all_electron_a_in_HSE06_MHz": -40.1, "VASP's_error_percent": {"HSE06": -18, "r²SCAN": 28, "PBEsol": -20}}, "VASP's_error_in_b_in_HSE06_percent": 6}}, "¹³C": {"I": "1/2", "γ/2π_MHz/T": 10.708, "natural_abundance_percent": 1.07, "tests_on_radicals": {"with s-like spin": {"all_electron_a_in_HSE06_MHz": 288, "VASP's_error_percent": {"HSE06": 1, "r²SCAN": 9, "PBEsol": 5}}, "with pure p spin": {"all_electron_a_in_HSE06_MHz": 83.2, "VASP's_error_percent": {"HSE06": 5, "r²SCAN": 40, "PBEsol": 19}}, "VASP's_error_in_b_in_HSE06_percent": 3}}, "²⁹Si": {"I": "1/2", "γ/2π_MHz/T": -8.465, "natural_abundance_percent": 4.6832, "tests_on_radicals": {"with s-like spin": {"all_electron_a_in_HSE06_MHz": -416, "VASP's_error_percent": {"HSE06": 1, "r²SCAN": -5, "PBEsol": 2}}, "with pure p spin": {"all_electron_a_in_HSE06_MHz": -145, "VASP's_error_percent": {"HSE06": 3, "r²SCAN": -15, "PBEsol": 8}}, "VASP's_error_in_b_in_HSE06_percent": -1}}}, "about_the_shells": "No symmetry was imposed on the runs. The approximate point group has those of the crystal's operations that keep the nearby atoms within 0.07 Å (0.2 Å in a flexible network, if its bonds match), and the main spins and their couplings within 15%, in HSE06 or on a mesh if one was run. Spins and tensors are averaged over it, since the supercell and its k-point often have less symmetry than the defect. Where they split like nuclei by more than that, the group found is too low. A shell is the nuclei of one element that lie about as far from the defect's middle and whose principal values match within about 5% of the largest, by symmetry or by chance. Its values are their mean, and its place, neighbours and axis are those of one of them. Only the defect's own atoms, those with the most spin and the most strongly coupled are given, and none that lies nearly as close to the defect's image in the next cell. The values are for one frozen structure, whose spin can be gathered on fewer atoms than ESR finds. A real centre that hops or tunnels between like distortions shows their average, and one on another of the host's sites may differ.", "approximate_point_group": "Cs", "shells": [{"nucleus": "⁴⁷Ti", "count": 1, "role": "the defect's own", "place_Å": "0.75 -0.44 1.19", "from_the_nearest_atom_with_the_most_spin_Å": 4.4, "neighbours": "4 C at 1.85 to 2.10 Å", "spin_on_each_atom": {"HSE06": -0.006, "DD-PBE0": -0.004, "r²SCAN": -0.005, "PBEsol": 0.001, "PBEsol on the mesh": 0.004}, "spin_in_its_sphere_in_HSE06": {"d": -0.007}, "isotropic_a_MHz": {"HSE06": 0.15, "DD-PBE0": 0.14, "r²SCAN": 0.34, "PBEsol": 0.07, "PBEsol on the mesh": 0.14}, "core's_part_of_a_in_HSE06_MHz": -0.2, "axial_b_MHz": {"HSE06": 0.09, "DD-PBE0": 0.08, "r²SCAN": 0.08, "PBEsol": 0.06, "PBEsol on the mesh": 0.04}, "principal_values_in_HSE06_MHz": [0.33, 0.1, 0.03], "axis_of_b_in_HSE06": "0.86 -0.50 0.14", "quadrupole_coupling_eQVzz/h_MHz": {"HSE06": -37.3, "DD-PBE0": -38.3, "r²SCAN": -37.4, "PBEsol": -39.8, "PBEsol on the mesh": -39.7}, "η_in_HSE06": 0.51}, {"nucleus": "¹³C", "count": 2, "role": "the one with the most spin in HSE06", "place_Å": "-2.43 -0.53 -1.88", "neighbours": "3 Si at 1.83 Å", "spin_on_each_atom": {"HSE06": 0.537, "DD-PBE0": 0.521, "r²SCAN": 0.534, "PBEsol": 0.482, "PBEsol on the mesh": 0.48}, "spin_in_its_sphere_in_HSE06": {"s": 0.026, "p": 0.27}, "isotropic_a_MHz": {"HSE06": 62.9, "DD-PBE0": 57.6, "r²SCAN": 78.6, "PBEsol": 49.0, "PBEsol on the mesh": 51.0}, "core's_part_of_a_in_HSE06_MHz": -26.8, "axial_b_MHz": {"HSE06": 23.4, "DD-PBE0": 22.9, "r²SCAN": 24.1, "PBEsol": 20.6, "PBEsol on the mesh": 20.5}, "principal_values_in_HSE06_MHz": [110, 39.8, 39.1], "axis_of_b_in_HSE06": "0.84 0.47 0.29"}, {"nucleus": "¹³C", "count": 1, "place_Å": "0.93 -0.54 -1.85", "from_the_nearest_atom_with_the_most_spin_Å": 3.33, "neighbours": "3 Si at 1.84 Å", "spin_on_each_atom": {"HSE06": 0.529, "DD-PBE0": 0.514, "r²SCAN": 0.526, "PBEsol": 0.481, "PBEsol on the mesh": 0.474}, "spin_in_its_sphere_in_HSE06": {"s": 0.025, "p": 0.268}, "isotropic_a_MHz": {"HSE06": 59.0, "DD-PBE0": 53.6, "r²SCAN": 74.9, "PBEsol": 45.5, "PBEsol on the mesh": 47.0}, "core's_part_of_a_in_HSE06_MHz": -26.9, "axial_b_MHz": {"HSE06": 23.3, "DD-PBE0": 22.7, "r²SCAN": 23.9, "PBEsol": 20.7, "PBEsol on the mesh": 20.4}, "principal_values_in_HSE06_MHz": [106, 36.1, 35.4], "axis_of_b_in_HSE06": "0.83 -0.48 -0.27"}, {"nucleus": "²⁹Si", "count": 2, "place_Å": "-3.81 0.44 -1.18", "from_the_nearest_atom_with_the_most_spin_Å": 1.83, "neighbours": "4 C at 1.83 to 1.91 Å", "spin_on_each_atom": {"HSE06": 0.008, "DD-PBE0": 0.009, "r²SCAN": 0.005, "PBEsol": 0.013, "PBEsol on the mesh": 0.014}, "spin_in_its_sphere_in_HSE06": {"s": -0.003, "p": -0.005, "d": 0.009}, "isotropic_a_MHz": {"HSE06": 12.9, "DD-PBE0": 11.6, "r²SCAN": 12.4, "PBEsol": 9.39, "PBEsol on the mesh": 7.57}, "axial_b_MHz": {"HSE06": -0.43, "DD-PBE0": -0.43, "r²SCAN": -0.4, "PBEsol": -0.4, "PBEsol on the mesh": -0.37}, "principal_values_in_HSE06_MHz": [13.6, 12.9, 12.0], "axis_of_b_in_HSE06": "-0.55 0.66 0.51"}, {"nucleus": "²⁹Si", "count": 2, "place_Å": "-2.28 -0.45 -3.70", "from_the_nearest_atom_with_the_most_spin_Å": 1.83, "neighbours": "4 C at 1.83 to 1.91 Å", "spin_on_each_atom": {"HSE06": 0.002, "DD-PBE0": 0.004, "r²SCAN": 0.001, "PBEsol": 0.008, "PBEsol on the mesh": 0.007}, "spin_in_its_sphere_in_HSE06": {"s": -0.003, "p": -0.006, "d": 0.007}, "isotropic_a_MHz": {"HSE06": 13.0, "DD-PBE0": 11.8, "r²SCAN": 12.6, "PBEsol": 9.72, "PBEsol on the mesh": 9.64}, "axial_b_MHz": {"HSE06": 0.13, "DD-PBE0": 0.09, "r²SCAN": 0.1, "PBEsol": 0.04, "PBEsol on the mesh": 0.03}, "principal_values_in_HSE06_MHz": [13.2, 12.9, 12.8], "axis_of_b_in_HSE06": "0.54 0.30 0.79"}, {"nucleus": "²⁹Si", "count": 1, "place_Å": "0.79 -0.45 -3.68", "from_the_nearest_atom_with_the_most_spin_Å": 3.65, "neighbours": "4 C at 1.84 to 1.91 Å", "spin_on_each_atom": {"HSE06": 0.001, "DD-PBE0": 0.003, "r²SCAN": 0.0, "PBEsol": 0.007, "PBEsol on the mesh": 0.007}, "spin_in_its_sphere_in_HSE06": {"s": -0.003, "p": -0.006, "d": 0.007}, "isotropic_a_MHz": {"HSE06": 12.2, "DD-PBE0": 11.1, "r²SCAN": 11.7, "PBEsol": 9.32, "PBEsol on the mesh": 9.27}, "axial_b_MHz": {"HSE06": 0.11, "DD-PBE0": 0.08, "r²SCAN": 0.08, "PBEsol": 0.05, "PBEsol on the mesh": 0.03}, "principal_values_in_HSE06_MHz": [12.5, 12.2, 12.1], "axis_of_b_in_HSE06": "-0.25 0.15 0.96"}, {"nucleus": "²⁹Si", "count": 2, "place_Å": "0.78 -2.25 -1.20", "from_the_nearest_atom_with_the_most_spin_Å": 3.7, "neighbours": "4 C at 1.84 to 1.90 Å", "spin_on_each_atom": {"HSE06": 0.008, "DD-PBE0": 0.009, "r²SCAN": 0.006, "PBEsol": 0.013, "PBEsol on the mesh": 0.014}, "spin_in_its_sphere_in_HSE06": {"s": -0.003, "p": -0.004, "d": 0.009}, "isotropic_a_MHz": {"HSE06": 11.7, "DD-PBE0": 10.5, "r²SCAN": 11.1, "PBEsol": 8.38, "PBEsol on the mesh": 6.84}, "axial_b_MHz": {"HSE06": -0.42, "DD-PBE0": -0.43, "r²SCAN": -0.4, "PBEsol": -0.42, "PBEsol on the mesh": -0.35}, "principal_values_in_HSE06_MHz": [12.4, 11.9, 10.9], "axis_of_b_in_HSE06": "0.26 0.88 -0.40"}, {"nucleus": "²⁹Si", "count": 2, "place_Å": "-2.27 -2.22 -1.18", "from_the_nearest_atom_with_the_most_spin_Å": 1.83, "neighbours": "4 C at 1.83 to 1.91 Å", "spin_on_each_atom": {"HSE06": 0.01, "DD-PBE0": 0.011, "r²SCAN": 0.008, "PBEsol": 0.015, "PBEsol on the mesh": 0.014}, "spin_in_its_sphere_in_HSE06": {"s": -0.003, "p": -0.005, "d": 0.009}, "isotropic_a_MHz": {"HSE06": 11.3, "DD-PBE0": 10.1, "r²SCAN": 10.9, "PBEsol": 8.06, "PBEsol on the mesh": 7.59}, "axial_b_MHz": {"HSE06": -0.47, "DD-PBE0": -0.48, "r²SCAN": -0.46, "PBEsol": -0.45, "PBEsol on the mesh": -0.41}, "principal_values_in_HSE06_MHz": [12.1, 11.3, 10.3]}], "zero_field_splitting": {"about": "It's for H = D(Sz² − S(S+1)/3) + E(Sx² − Sy²), and has only the electrons' magnetic dipole interaction, in one spin-polarised determinant. That leaves out spin–orbit coupling, which matters beside heavier atoms, or where two spins share one atom or a diatomic. It isn't corrected for spin contamination, which can change it by tens of per cent. A D or an E under about 150 MHz can be wholly the supercell's, and where E is near D/3, D's sign means little. Unless symmetry makes it zero, a small E beside a large D is rough, and is given only as a bound. It missed its check against 8 measured centres in diamond, SiC and h-BN: HSE06's median error in D's size was 42%, with 6 too large, and PBEsol's was 23%.", "D_MHz": {"HSE06": 1958, "DD-PBE0": 1868, "r²SCAN": 2066, "PBEsol": 1770}, "size_of_E_MHz": {"HSE06": 18, "DD-PBE0": 19, "r²SCAN": 19, "PBEsol": 32}, "axis_in_HSE06": "0.00 0.00 1.00"}, "agreement_between_methods": {"about": "Each is against HSE06. The overlap is 1 − Σ|s − s′|/Σ(|s| + |s′|) over all atoms, and is 1 where their spins are the same. The counts and the mean are over the shells above that have a principal value of 5 MHz or more in HSE06, and the mean is of the changes' sizes, in the principal value whose axis lies nearest to that of HSE06's largest.", "DD-PBE0": {"overlap_of_the_atoms'_spins": 0.98, "shells_with_the_same_sign_of_a": "7 of 7", "same_strongest_shell": true, "mean_change_in_the_largest_principal_value_percent": 9}, "r²SCAN": {"overlap_of_the_atoms'_spins": 0.99, "shells_with_the_same_sign_of_a": "7 of 7", "same_strongest_shell": true, "mean_change_in_the_largest_principal_value_percent": 7}, "PBEsol": {"overlap_of_the_atoms'_spins": 0.92, "shells_with_the_same_sign_of_a": "7 of 7", "same_strongest_shell": true, "mean_change_in_the_largest_principal_value_percent": 24}}, "host_crystal": {"space_group": "P6_3mc", "primitive_cell_Å": ["3.0779 0.0000 0.0000", "-1.5390 2.6655 0.0000", "0.0000 0.0000 10.0772"], "supercell_matrix": [[0, 4, 0], [2, -1, -1], [-5, -2, 0]], "nearest_image_Å": 12.3}, "run_times": ["a rough start in PBEsol or PBEsol+U, an HSE06 relaxation, and the couplings in HSE06 and then in the three other methods, and in PBEsol on a mesh, in VASP (159 atoms): 4,869 s on 16 vCPUs (AMD EPYC)."]}